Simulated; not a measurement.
{"formula": "MnFe4B2P", "space_group": "I4/mcm", "property": "surface energy and work function", "of": {"face": "(0 0 1)", "termination": "half a plane of P, with 2 Fe at 1.12 Å beneath it as cut"}, "method": {"name": "r²SCAN on a slab", "program": "dft", "known_error": "In our r²SCAN tests on four faces of Fe and Ni, work functions were 0.25 to 1.0 eV too low, and Fe's mean surface energy matched measurement; other magnets' are untested."}, "notes": ["The slab was started in the crystal's magnetic order, and no other was tried at the face.", "The surface stress is rough: in our test on one face of a metal, it went from 0.8 to 1.9 N/m with the mesh and the thickness.", "The moments are sizes, for each element's outermost atoms, however deep those lie. Each is within a sphere whose radius is about 0.4 of its atom's shortest bond, so a change in that bond at the face changes the value by that alone.", "The cut leaves half of one plane on each side, and a face that ends in a whole plane can have very different values.", "The cut breaks 39.5 Fe–Fe (2.58 to 2.91 Å), 26.3 Fe–P (2.34 Å) and 6.6 Mn–P (2.56 Å) bonds per nm², for the two new faces together.", "The slab is bare and stoichiometric. A learned potential (PET-OMat) chose its cut and starting positions, from which r²SCAN relaxed it. A reconstruction may have been missed, and no other thickness was tried.", "The remaining notes are on the crystal's structure and ground state.", "r²SCAN puts the magnetic metals Cr, Fe and Co too low in energy beside many of their compounds, so one that has been made can seem unstable, most of all where that element is among its competing phases.", "r²SCAN can give a metal moments that are too large, or that the real one lacks, and can choose the wrong order."], "values": {"surface_energy_J_per_m2": 1.96, "work_function_eV": 4.89, "tensile_surface_stress_averaged_over_directions_N_per_m": 1.6, "outer_atoms_move_out_from_slab_middle_A": {"P": -0.09}, "moment_within_spheres_of_topmost_atoms_μB": {"Fe": 2.24, "Mn": 2.55}, "their_moment_within_spheres_in_the_crystal_μB": {"Fe": 2.19, "Mn": 2.69}}, "structure": {"cell": {"a": 5.515, "c": 10.255}, "sites": [["Mn", "4c", 0, 0, 0], ["Fe", "16l", 0.1686, 0.6686, 0.1407], ["B", "8h", 0.3829, 0.8829, 0], ["P", "4a", 0, 0, 0.25]], "relaxed_in": "r²SCAN", "starting_structure": "a calculated one from the Materials Project", "slab": {"atoms": 32, "thickness_A": 10.3, "surface_cell": {"a": 5.52, "b": 5.52, "gamma": 90.0}}}, "ground_state": {"method": "r²SCAN", "program": "dft", "energy_above_hull_meV_per_atom": 38, "magnetic_order": "ferromagnetic"}, "notes_on_the_results": {"notes": ["Another cut of this face gives 2.07 J/m², as the mean of its two sides."]}, "run_times": {"this_property": ["The learned potential PET-OMat, first guess at the structure, which DFT may not use (16 atoms): 12 s on 4 vCPUs (AMD EPYC).", "The learned potential PET-OMat, screening and relaxations of candidate slabs, 3 runs (at most 96 atoms): from 85 s (1 face) to 2.5 min (13 faces) on 16 vCPUs, summing to 5.4 min.", "r²SCAN relaxation in a fixed cell, 6 runs (spin-polarised, cell with vacuum): from 39 s (32 atoms, 49 k-points, 6 steps) to 9.6 min (96 atoms, 28 k-points, 8 steps) on 16 vCPUs (AMD EPYC), summing to 22 min.", "r²SCAN single point, 11 runs (spin-polarised): from 62 s (32 atoms, 100 k-points, cell with vacuum) to 8.2 min (96 atoms, 50 k-points, cell with vacuum) on 16 vCPUs, summing to 32 min.", "Together these used 16 vCPU-hours.", "These runs were for 6 cuts of its faces together."]}}